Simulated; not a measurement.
{"formula": "PbZrO3", "space_group": "Amm2", "property": "core-level shift in X-ray photoemission", "of": {"line": "Pb 4f", "reference": "lead, in space group 225"}, "method": {"name": "r²SCAN without spin–orbit coupling, with a core electron taken out of one atom in a supercell of 40 atoms, and the valence electrons relaxed (ΔSCF). Our own script subtracts the reference crystal's result", "program": "VASP 6.6.1, with our DFT code and pydefect 0.10.1 for a charged supercell's images", "known_error": "In our tests on 16 lines of oxides with a gap, 11 shifts were 0.4 to 1.5 eV above the measured ones, by 1.1 on average, and the others, which were Ti's and those of the narrow-gap Bi₂O₂Se, were up to 0.8 below them."}, "notes": ["The hole leaves the supercell charged. The screening part includes a correction of +0.45 eV for its periodic images, with the electrons' permittivity of 5.3 to 5.7 that our DFT code gives in r²SCAN.", "Counted from the valence band's top, as the known error's measurements of such crystals are too, a shift tells as much of that top as of the atom's charge. Counted from the Fermi level, as most spectra are, the line would lie higher by up to that top's real distance from the conduction band. The top is r²SCAN's, whose error differs between kinds of state, so a small shift between two crystals with unlike tops may be the functional's.", "A positive shift is a higher binding energy than the reference's. The initial-state part is from the level's depth in the ground state, and the screening part is positive where the hole is screened less well than in the reference. Satellites, vibrations and surfaces are left out.", "The level's depth is from the crystal's own cell, and the screening part from two runs of the supercell with the same settings, with the hole and without. There the hole's atom is a species of its own, and the others may have softer PAW files.", "The reference was calculated at its measured structure.", "The remaining notes are on the crystal's structure and ground state.", "A real form can lie above another if it is made at high pressure or temperature. DFT can also misrank two forms, as r²SCAN puts rutile above anatase, and hcp Co above bcc.", "The gap in r²SCAN is typically 20 to 30% too narrow, by our tests.", "With spin–orbit coupling a gap in r²SCAN is usually too narrow, so it needn't be nearer the real one than the gap without."], "caution": "The crystal's structure or ground state is in some doubt; see the notes after the results.", "structure": {"cell": {"a": 4.134, "b": 5.894, "c": 6.024}, "sites": [["Pb", "2a", 0, 0, 0], ["Zr", "2b", 0.5, 0, 0.4408], ["O", "2a", 0, 0, 0.389], ["O", "4e", 0.5, 0.2342, 0.1516]], "relaxed_in": "r²SCAN", "starting_structure": "a calculated one from the Materials Project"}, "values": {"binding_energy_from_the_valence_band_top_eV": 136.65, "binding_energy_shift_eV": -0.25, "initial_state_part_eV": -1.79, "screening_part_eV": 1.54, "counted_from": "the valence band's top", "reference_counted_from": "the Fermi level"}, "ground_state": {"method": "r²SCAN", "program": "our DFT code", "energy_above_hull_meV_per_atom": 41, "magnetic_order": "none"}, "notes_on_the_results": {"notes": ["The remaining notes are on the crystal's structure and ground state.", "Another structure of this formula, a measured one (COD 2003071) in space group Pbam, lies 8 meV per atom below the crystal."]}, "run_times": {"this_property": ["Our DFT code, r²SCAN DFPT permittivity and Born charges with their ground state (5 atoms, 128 k-points, further k-points of its own for the field's response): 14 s on 4 vCPUs (AMD EPYC).", "pydefect, image-charge correction: 2 s on 4 vCPUs (AMD EPYC).", "Its runs, timed or not, include those on its reference."]}}